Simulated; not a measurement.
{"material": "amorphous Zr₅₅Ta₃₀Ba₁₀La₅ oxide", "family": "amorphous high-κ oxides", "design": {"base": "Zr", "second": "Ta", "second_percent": 30, "third": "La", "third_percent": 5, "fourth": "Ba", "fourth_percent": 10, "nitrogen": 0}, "nominal_atomic_percent": {"Ba": 3.31, "La": 1.65, "O": 66.94, "Ta": 9.92, "Zr": 18.18}, "method": "One cell of this glass, which learned potentials quenched from the melt and DFT then relaxed. One cell's values scatter about the glass's. Springs kept the hot anions from pairing. So fast a quench leaves more disorder than a real glass has, and the composition may really crystallise or unmix. VASP then calculated the cells in r²SCAN+rVV10 at one k-point, without spin. A cell counts as relaxed if no force is over 0.15 eV/Å. A learned potential proposes how the ions follow a strain or a field, and directions in which it slides are pinned. That can leave one cell's modulus a fifth too high. The moduli are Voigt's averages, an upper bound. Neighbours are counted within 1.32 times the cation's usual distance to its three nearest anions, and their means are over the cations. The mean bond length averages each kind of bond's median. The formation energy is from the elements' crystals and molecules, whose runs had their own cutoff and k-meshes, with no correction. The electrons' responses are plain r²SCAN's. The spectrum is of independent electrons on a finer mesh, with the empty bands raised by HSE06's shift. Tauc's line is fitted where α is 30,000 to 200,000 per cm, and no gap is given where it ends well below the cells' lowest transitions. The index is at 633 nm, from ε∞ in a finite field, with that spectrum's dispersion.", "check_against_measurements": {"summary": "Against measurements on dense films and bulk glasses of oxides and oxynitrides, this method's mean error, and its root-mean-square error in a change, were: density 1% low and 5% (45 cases); Young's modulus 18% low and 21% (29 cases); index 1% high and 3% (34 cases); dielectric constant κ 3% low and 37% (76 cases); Tauc gap 13% low and 23% (31 cases, and 1 with no value). Over amorphous materials of all sorts, they were 1% high and 2% for 50 bond lengths, and 1% high and 13% for 53 coordination numbers. No formation energy or thermal conductivity was compared.", "properties": {"density": {"bar": "met", "least_change_taken_as_resolved": "12%"}, "Young's modulus": {"bar": "missed, with an error in a change of 21% (23% among films), against a bar of 11% and 64% for predicting no change", "least_change_taken_as_resolved": "26%"}, "refractive index": {"bar": "missed, with an error in a change of 4.1% among films, against a bar of 3.5% and 19% for predicting no change", "least_change_taken_as_resolved": "7%"}, "dielectric constant κ": {"bar": "missed, with an error in a change of 37% (45% among films), against a bar of 15% and 90% for predicting no change", "least_change_taken_as_resolved": "57%"}, "Tauc gap": {"bar": "missed, with an error in a change of 23%, against a bar of 9% and 39% for predicting no change", "least_change_taken_as_resolved": "26%"}, "mean bond length": {"bar": "missed, with an error in a change of 2.7% among films, against a bar of 2% and 22% for predicting no change", "least_change_taken_as_resolved": "4%"}, "mean coordination number": {"bar": "missed, with an error in a change of 13% (15% among films), against a bar of 10% and 69% for predicting no change", "least_change_taken_as_resolved": "17%"}}}, "known_limit": "In the comparison with measurements, five of nine films with much La or Zr had a calculated κ of 1.6 to 1.8 times the measured one, though two of LaLuO₃ had a third too little. So a rise in κ that comes from adding either may not be real.", "atoms_in_the_cell": {"Ba": 4, "La": 1, "O": 64, "Ta": 9, "Zr": 18}, "density_g_per_cm3": 6.412, "youngs_modulus_gpa": 111.323, "mean_coordination": 6.781, "mean_bond_length_angstrom": 2.251, "formation_energy_ev_per_atom": -3.459, "static_dielectric_constant": 23.937, "refractive_index": 2.122, "tauc_gap_ev": 4.945, "bulk_modulus_gpa": 82.408, "shear_modulus_gpa": 43.661, "electronic_dielectric_constant": 4.348, "hse06_gap_between_levels_at_gamma_ev": 4.959, "failures": [], "structure_from_the_learned_potential": {"cubic_cell_side_angstrom": 11.051, "positions_angstrom": {"Ba": [[6.417, 1.788, 6.233], [3.186, 4.805, 6.691], [1.102, 8.814, 8.544], [0.193, 3.589, 2.659]], "La": [[8.331, 8.993, 10.51]], "O": [[4.473, 10.972, 1.022], [2.015, 5.449, 1.953], [10.151, 6.069, 10.598], [7.28, 2.177, 2.365], [6.881, 4.091, 4.49], [9.289, 4.866, 8.227], [1.558, 5.307, 4.501], [0.952, 0.277, 5.185], [1.152, 2.772, 6.044], [0.474, 5.581, 7.213], [7.59, 6.284, 6.458], [5.733, 8.812, 5.716], [10.141, 10.395, 9.962], [10.167, 10.033, 4.036], [4.652, 5.614, 2.061], [9.089, 1.427, 4.53], [7.819, 9.471, 2.923], [3.58, 7.532, 7.752], [9.622, 1.789, 6.93], [3.553, 3.48, 0.403], [9.124, 3.605, 0.781], [8.284, 10.187, 6.055], [6.895, 7.246, 3.647], [3.139, 3.571, 8.81], [6.054, 8.069, 10.982], [6.289, 4.222, 8.135], [4.61, 2.189, 2.75], [8.192, 7.398, 1.233], [6.281, 7.169, 8.337], [5.0, 8.646, 2.445], [3.726, 6.986, 4.678], [3.286, 9.681, 4.328], [0.21, 1.512, 10.608], [1.624, 6.275, 9.5], [4.119, 9.523, 9.833], [5.711, 1.599, 8.677], [6.718, 9.883, 8.624], [3.762, 1.906, 6.278], [9.409, 7.399, 4.866], [1.415, 8.202, 5.832], [3.796, 1.436, 10.252], [10.627, 10.568, 7.363], [2.919, 10.328, 6.957], [8.653, 1.9, 9.659], [1.657, 9.946, 2.098], [9.628, 5.861, 2.545], [9.869, 4.755, 5.1], [9.342, 0.864, 1.437], [4.126, 4.237, 4.171], [7.102, 0.175, 0.075], [1.508, 1.155, 8.342], [7.099, 5.123, 1.834], [7.592, 5.671, 10.266], [1.065, 4.203, 10.764], [6.271, 2.865, 0.128], [0.2, 3.295, 8.651], [3.311, 7.463, 0.261], [6.259, 0.025, 4.013], [8.828, 7.936, 8.395], [1.711, 10.076, 10.674], [10.143, 9.177, 1.246], [0.475, 7.755, 3.444], [4.564, 5.514, 10.031], [1.891, 1.535, 1.5]], "Ta": [[9.907, 0.047, 5.692], [2.21, 1.029, 6.565], [3.215, 5.662, 3.477], [7.967, 1.954, 0.335], [6.108, 9.21, 3.852], [8.782, 5.466, 0.818], [0.11, 5.169, 9.251], [3.702, 1.672, 1.25], [7.518, 5.608, 8.363]], "Zr": [[7.447, 8.637, 7.23], [3.607, 8.623, 6.037], [5.462, 0.013, 9.88], [6.112, 7.03, 1.614], [2.766, 5.448, 0.079], [1.333, 9.562, 4.047], [4.659, 7.522, 9.501], [9.543, 8.107, 2.827], [3.188, 9.4, 0.765], [10.33, 1.035, 8.836], [0.191, 10.813, 0.706], [5.002, 3.324, 9.615], [8.065, 5.759, 4.63], [5.868, 3.779, 2.827], [1.904, 2.449, 9.952], [10.56, 3.614, 6.648], [0.216, 6.634, 5.244], [8.145, 0.508, 3.076]]}}, "structure_relaxed_by_dft": {"cubic_cell_side_angstrom": 10.887, "positions_angstrom": {"Ba": [[6.378, 1.749, 6.211], [3.116, 4.599, 6.597], [0.947, 8.673, 8.409], [0.148, 3.395, 2.671]], "La": [[8.258, 8.762, 10.165]], "O": [[4.596, 10.756, 0.862], [1.871, 5.506, 1.851], [9.859, 6.054, 10.391], [7.205, 2.089, 2.485], [6.626, 4.029, 4.507], [9.081, 4.73, 8.055], [1.39, 5.195, 4.442], [1.138, 0.224, 4.95], [0.965, 2.549, 5.968], [0.407, 5.489, 7.106], [7.383, 6.185, 6.336], [5.692, 8.657, 5.685], [9.982, 10.311, 9.763], [10.109, 9.988, 3.818], [4.498, 5.503, 2.027], [9.326, 1.652, 4.335], [7.544, 9.343, 2.854], [3.788, 7.102, 7.565], [9.236, 1.831, 6.881], [3.494, 3.427, 0.601], [9.001, 3.518, 0.943], [8.351, 10.214, 5.747], [6.532, 7.204, 3.57], [3.052, 3.796, 9.006], [5.951, 8.196, 10.811], [5.952, 4.164, 7.849], [4.546, 1.937, 2.871], [7.975, 7.269, 1.144], [6.654, 7.182, 8.467], [4.71, 8.476, 2.241], [3.606, 6.855, 4.61], [3.615, 9.496, 4.264], [0.098, 1.575, 10.592], [1.567, 6.216, 9.352], [4.042, 9.36, 9.454], [5.783, 1.65, 8.616], [6.752, 9.766, 8.267], [3.668, 1.909, 6.394], [9.062, 7.449, 4.868], [1.448, 8.063, 5.745], [3.805, 1.468, 10.044], [10.785, 10.734, 7.17], [2.866, 10.09, 6.892], [8.48, 2.065, 9.624], [1.784, 9.69, 2.044], [9.366, 5.857, 2.624], [9.588, 4.77, 5.039], [9.161, 0.757, 1.499], [3.861, 4.055, 4.025], [7.105, 0.105, 10.861], [1.587, 1.191, 8.384], [6.974, 5.064, 2.002], [7.394, 5.195, 10.136], [0.948, 4.171, 10.675], [5.985, 2.675, 0.435], [0.159, 3.227, 8.518], [3.328, 7.334, 0.11], [6.125, 0.066, 4.068], [9.157, 8.096, 7.95], [1.682, 9.949, 10.453], [10.019, 8.957, 1.129], [0.391, 7.651, 3.441], [4.734, 5.472, 10.062], [1.96, 1.379, 1.341]], "Ta": [[9.989, 0.265, 5.504], [2.139, 0.964, 6.583], [3.031, 5.574, 3.388], [7.833, 1.839, 0.479], [5.65, 9.15, 3.81], [8.576, 5.346, 0.828], [0.071, 5.095, 9.142], [3.817, 1.582, 1.23], [7.31, 5.395, 8.176]], "Zr": [[7.655, 8.437, 6.814], [3.61, 8.394, 6.061], [5.511, 10.818, 9.575], [5.904, 6.959, 1.54], [2.752, 5.347, 0.025], [1.441, 9.34, 3.951], [4.75, 7.408, 9.321], [9.289, 8.083, 2.752], [3.25, 9.242, 0.624], [10.111, 1.169, 8.763], [0.22, 10.628, 0.707], [4.97, 3.297, 9.587], [7.797, 5.682, 4.356], [5.651, 3.646, 2.811], [1.869, 2.385, 9.999], [10.261, 3.574, 6.526], [0.071, 6.552, 5.189], [8.053, 0.422, 3.231]]}}, "run_times": ["melt and quench on the learned potential PET-MAD-S 1.6 (with VASP's single points, to correct its pressure), 6 runs (96 to 100 atoms): 6,187 to 7,131 s each on 4 vCPUs (AMD EPYC).", "r²SCAN+rVV10 relaxation in VASP, 6 runs (96 to 100 atoms): 647 to 3,022 s each on 16 vCPUs (AMD EPYC, Intel Xeon).", "r²SCAN response to a field in VASP, 4 runs (96 to 100 atoms): 2,148 to 2,673 s each on 16 vCPUs (AMD EPYC, Intel Xeon).", "r²SCAN+rVV10 force constants in VASP, 4 runs (96 to 100 atoms): 411 to 1,082 s each on 16 vCPUs (AMD EPYC, Intel Xeon).", "r²SCAN+rVV10 elastic constants in VASP, 6 runs (96 to 100 atoms): 661 to 1,627 s each on 16 vCPUs (AMD EPYC, Intel Xeon).", "HSE06 levels in VASP, 4 runs (96 to 100 atoms): 169 to 551 s each on 16 vCPUs (AMD EPYC, Intel Xeon).", "r²SCAN optical spectrum in VASP, 4 runs (96 to 100 atoms): 428 to 1,289 s each on 16 vCPUs (AMD EPYC, Intel Xeon)."]}